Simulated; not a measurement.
{"formula": "Ba2CuZn3Sn4", "space_group": "P-4m2", "property": "Mössbauer parameters", "of": {"nucleus": "119Sn"}, "method": {"name": "r²SCAN", "program": "dft", "known_error": "In our tests its isomer shifts missed 27 measured ones by 0.12 mm/s on average, and its splittings were typically a quarter off, and too large for tin(II)."}, "notes": ["The parameters are for atoms at rest. Velocities are for the γ ray of 23.87 keV. The splitting has the sign of eQVzz, for the excited level's tabulated quadrupole moment Q of −132 mb (Stone, IAEA, INDC(NDS)-0833, 2021). A site's number counts its element's sites in the structure's order.", "The isomer shift is against CaSnO₃ or SnO₂, from the density at the nucleus by a straight line that is fitted to the measured shifts of 27 sites. How well it ranks similar crystals hasn't been tested.", "Spin–orbit coupling is left out, which can move the gradients at and beside Sn. In our tests it moved some heavy elements' by next to nothing, and Bi's in Bi₂Se₃ by over half.", "Where the asymmetry is near 1, the signs and Vzz's axis say little."], "structure": {"cell": {"a": 4.724, "c": 11.214}, "sites": [["Ba", "2g", 0, 0.5, 0.2393], ["Cu", "1a", 0, 0, 0], ["Zn", "1b", 0.5, 0.5, 0], ["Zn", "2g", 0, 0.5, 0.6392], ["Sn", "1c", 0.5, 0.5, 0.5], ["Sn", "1d", 0, 0, 0.5], ["Sn", "2g", 0, 0.5, 0.879]], "relaxed_in": "r²SCAN", "starting_structure": "a calculated one from the Alexandria database"}, "values": {"sites": {"Sn1": {"isomer_shift_mm_per_s": 2.28, "quadrupole_splitting_mm_per_s": 1.59, "Vzz_1e21_V_per_m2": -19.2, "asymmetry": 0, "Vzz_axis": "along c"}, "Sn2": {"isomer_shift_mm_per_s": 2.3, "quadrupole_splitting_mm_per_s": 1.64, "Vzz_1e21_V_per_m2": -19.8, "asymmetry": 0, "Vzz_axis": "along c"}, "Sn3": {"isomer_shift_mm_per_s": 1.85, "quadrupole_splitting_mm_per_s": 0.32, "Vzz_1e21_V_per_m2": -3.41, "asymmetry": 0.97, "Vzz_axis": "at right angles to c"}}, "mean_isomer_shift_mm_per_s": 2.07}, "ground_state": {"method": "r²SCAN", "program": "dft", "energy_above_hull_meV_per_atom": 38, "magnetic_order": "none"}, "notes_on_the_results": {"notes": ["By Löwdin's projections, Sn1's valence shell holds 1.60 s and 3.06 p electrons, of which the p orbital along the axis of Vzz holds 1.22 electrons, and the two across it 0.92 each on average; Sn2's valence shell holds 1.60 s and 3.05 p electrons, of which the p orbital along the axis of Vzz holds 1.21 electrons, and the two across it 0.92 each on average; Sn3's valence shell holds 1.51 s and 3.44 p electrons, of which the p orbital along the axis of Vzz holds 1.14 electrons, and the two across it 1.15 each on average. These counts move charge from anions to cations, so they compare only between sites with like neighbours, and to about 0.03 electron. In our tests such counts followed large changes of a gradient, but not always those of about 10%. In a few test crystals an s electron was worth about +3.6 mm/s of shift, and a p electron −0.4."]}, "run_times": {"this_property": ["r²SCAN single point with electric field gradients, 2 runs (10 atoms): 24 s (768 k-points) and 33 s (1,620 k-points) on 16 vCPUs (AMD EPYC).", "r²SCAN single point (10 atoms, 384 k-points): 56 s on 4 vCPUs (AMD EPYC).", "Together these used 19 vCPU-minutes."]}}